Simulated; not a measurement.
{"formula": "Ba2SrMg3", "space_group": "P4/mmm", "property": "electric field gradients and quadrupole couplings", "method": {"name": "r²SCAN", "program": "dft", "known_error": "In our tests on 74 crystals, 83 quadrupole couplings of various elements lay typically 10% from the measured ones, and within 25% four times in five, though small ones can be far off."}, "notes": ["The gradients are for atoms at rest. Vzz is the tensor's principal value of largest size. A coupling is the size of eQVzz/h, for the isotope's tabulated quadrupole moment Q (Stone, IAEA, INDC(NDS)-0833, 2021). A site's number counts its element's sites in the structure's order."], "caution": "Some of these results are doubtful; see the notes after them.", "structure": {"cell": {"a": 4.313, "c": 12.978}, "sites": [["Ba", "2g", 0, 0, 0.3273], ["Sr", "1a", 0, 0, 0], ["Mg", "1d", 0.5, 0.5, 0.5], ["Mg", "2h", 0.5, 0.5, 0.152]], "relaxed_in": "r²SCAN", "starting_structure": "a calculated one from the Alexandria database"}, "values": {"sites": {"Ba": {"Vzz_1e21_V_per_m2": -1.55, "asymmetry": 0.0, "isotope": "137Ba", "quadrupole_coupling_size_MHz": 8.83, "highest_NQR_line_MHz": 4.42}, "Sr": {"Vzz_1e21_V_per_m2": 1.56, "asymmetry": 0.0, "isotope": "87Sr", "quadrupole_coupling_size_MHz": 11.5, "highest_NQR_line_MHz": 1.91}, "Mg1": {"Vzz_1e21_V_per_m2": 0.01}, "Mg2": {"Vzz_1e21_V_per_m2": -0.01}}}, "ground_state": {"method": "r²SCAN", "program": "dft", "energy_above_hull_meV_per_atom": 34, "magnetic_order": "none"}, "notes_on_the_results": {"notes": ["At Mg2, a coarser mesh of k-points changes the gradient by 193%.", "At Ba and Sr, a coarser mesh of k-points may change the gradient by up to a quarter, or by 0.04 × 10²¹ V/m² where it is small.", "At Mg1 the asymmetry comes out as 0.00, with Vzz along c, and 25Mg's coupling and highest NQR line as 0.045 and 0.013 MHz. Only Vzz is given as a value, and it shows only that the gradient is near zero, since in a metal so small a one may be mostly the k-mesh's noise.", "At Mg2 the asymmetry comes out as 0.00, with Vzz along c (towards a neighbouring Mg), and 25Mg's coupling and highest NQR line as 0.026 and 0.008 MHz. Only Vzz is given as a value, and it shows only that the gradient is near zero, since in a metal so small a one may be mostly the k-mesh's noise."]}, "run_times": {"this_property": ["r²SCAN single point with electric field gradients (6 atoms, 1,600 k-points): 10 s on 16 vCPUs (AMD EPYC).", "r²SCAN single point with electric field gradients (6 atoms, 768 k-points): 20 s on 4 vCPUs (AMD EPYC).", "Together these used 4.0 vCPU-minutes."]}}